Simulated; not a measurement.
{"formula": "Ta6RhPt5", "space_group": "Immm", "property": "electric field gradients and quadrupole couplings", "method": {"name": "r²SCAN", "program": "dft", "known_error": "These runs use's own PAW data, which differ from the ground state's."}, "notes": ["The gradients are for atoms at rest. Vzz is the tensor's principal value of largest size. A coupling is the size of eQVzz/h, for the isotope's tabulated quadrupole moment Q (Stone, IAEA, INDC(NDS)-0833, 2021). A site's number counts its element's sites in the structure's order.", "Spin–orbit coupling is left out, which can move the gradients at and beside Ta and Pt. In our tests it moved some heavy elements' by next to nothing, and Bi's in Bi₂Se₃ by over half."], "caution": "Some of these results are doubtful; see the notes after them.", "structure": {"cell": {"a": 3.97, "b": 8.138, "c": 11.906}, "sites": [["Ta", "4g", 0, 0.2463, 0], ["Ta", "8l", 0, 0.2518, 0.334], ["Rh", "2b", 0, 0.5, 0.5], ["Pt", "2c", 0.5, 0.5, 0], ["Pt", "4i", 0, 0, 0.1672], ["Pt", "4j", 0.5, 0, 0.3342]], "relaxed_in": "r²SCAN", "starting_structure": "a guess, made by putting other elements into another crystal's structure, and relaxing or resizing it with learned potentials"}, "values": {"sites": {"Ta1": {"Vzz_1e21_V_per_m2": 3.7, "asymmetry": 0.16, "isotope": "181Ta", "quadrupole_coupling_size_MHz": 284, "highest_NQR_line_MHz": 60.7}, "Ta2": {"Vzz_1e21_V_per_m2": 3.86, "asymmetry": 0.05, "isotope": "181Ta", "quadrupole_coupling_size_MHz": 296, "highest_NQR_line_MHz": 63.4}, "Rh": {"Vzz_1e21_V_per_m2": -5.7, "asymmetry": 0.01}, "Pt1": {"Vzz_1e21_V_per_m2": -18.4, "asymmetry": 0.02, "Vzz_axis": "along b"}, "Pt2": {"Vzz_1e21_V_per_m2": -15.7, "asymmetry": 0.0, "Vzz_axis": "along b"}, "Pt3": {"Vzz_1e21_V_per_m2": -18.7, "asymmetry": 0.01, "Vzz_axis": "along b"}}}, "ground_state": {"method": "r²SCAN", "program": "dft", "energy_above_hull_meV_per_atom": 0, "magnetic_order": "none"}, "notes_on_the_results": {"notes": ["By Löwdin's projections in the DFT code, Pt1's d orbitals hold 8.82 electrons, and dxy + dx²−y² − (dxz + dyz)/2 − dz² is +0.02, with z along the axis of Vzz; Pt2's d orbitals hold 8.80 electrons, and dxy + dx²−y² − (dxz + dyz)/2 − dz² is +0.03, with z along the axis of Vzz; Pt3's d orbitals hold 8.81 electrons, and dxy + dx²−y² − (dxz + dyz)/2 − dz² is +0.03, with z along the axis of Vzz. These counts move charge from anions to cations, so they compare only between sites with like neighbours, and to about 0.03 electron. A positive imbalance makes Vzz more positive, but uneven p orbitals, which aren't counted, often outweigh it.", "The gradient at Pt1, Pt2 and Pt3 is what is left of large parts that cancel.", "At Ta1, Ta2 and Rh, a coarser mesh of k-points may change the gradient by up to a quarter, or by 0.04 × 10²¹ V/m² where it is small.", "We haven't compared a gradient at Pt1, Pt2 and Pt3 with measurement, so the known error doesn't cover it."]}, "run_times": {"this_property": ["r²SCAN single point with electric field gradients (12 atoms, 1,080 k-points): 2.8 min on 4 vCPUs (Intel Xeon).", "r²SCAN single point with electric field gradients on a coarser k-mesh as a check (12 atoms, 432 k-points): 2.1 min on 4 vCPUs (Intel Xeon).", "r²SCAN single point (12 atoms, 432 k-points): 41 s on 4 vCPUs (AMD EPYC).", "Together these used 22 vCPU-minutes."]}}